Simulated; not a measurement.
{"formula": "Ba2Sc2O5", "space_group": "P4/mmm", "property": "spin–orbit splittings at the band edges", "method": {"name": "r²SCAN with spin–orbit coupling", "program": "dft", "known_error": "In our tests on 11 semiconductors with no atom heavier than tellurium, r²SCAN's split-off energies were typically 5% under the measured ones (in Carrier and Wei, arXiv:cond-mat/0403409), while its gaps are usually too narrow, and its spin splittings have had only one test against measurement (Sakano et al., arXiv:1205.3005)."}, "notes": ["The bands, and so the gap, were made self-consistent with spin–orbit coupling, with no atom moved.", "The crystal has an inversion, which with time reversal keeps every level twofold, so no band's spins are split.", "The remaining notes are on the crystal's structure and ground state.", "The gap in r²SCAN is typically 20 to 30% too narrow, by our tests."], "caution": "The crystal's structure or ground state is in some doubt; see the notes after the results.", "structure": {"cell": {"a": 4.143, "c": 8.227}, "sites": [["Ba", "1a", 0, 0, 0], ["Ba", "1b", 0, 0, 0.5], ["Sc", "2h", 0.5, 0.5, 0.2389], ["O", "1c", 0.5, 0.5, 0], ["O", "4i", 0, 0.5, 0.2791]], "relaxed_in": "r²SCAN", "starting_structure": "a calculated one from the Alexandria database"}, "values": {"r²SCAN_gap_without_the_coupling_eV": 1.92, "r²SCAN_gap_with_the_coupling_eV": 1.92, "valence_top_at": "M", "conduction_bottom_at": "M", "valence_spin_splitting_meV": 0, "valence_spin_splitting_coefficient_α_eV_Å": 0, "conduction_spin_splitting_meV": 0, "conduction_spin_splitting_coefficient_α_eV_Å": 0}, "ground_state": {"method": "r²SCAN", "program": "dft", "energy_above_hull_meV_per_atom": 48, "magnetic_order": "none"}, "notes_on_the_results": {"notes": ["Without the coupling, neither edge is a threefold level that lies clear of the other bands, so no split-off energy is given.", "The remaining notes are on the crystal's structure and ground state.", "Another structure of this formula, one from the Materials Project in space group Pbam, lies 29 meV per atom below the crystal."]}, "run_times": {"this_property": ["r²SCAN+SOC single point with band energies (9 atoms, 64 k-points, with a search for the band edges over many further k-points): 8 s on 16 vCPUs (AMD EPYC)."]}}